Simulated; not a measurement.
{"property": "binding of a point defect to a dislocation", "host": "GaAs", "host_structure": "zinc-blende", "dislocation": "Frank partial of vacancy type", "burgers_vector": "1/3⟨111⟩, 3.27 Å long", "line": "⟨110⟩", "fault_plane": "{111}", "core": "As core", "form": "a bonding that the learned potential proposed, split or spread over 10 Å", "defect": "Al in place of Ga", "series": ["Substitutes for Ga, and its vacancy, at the Frank partial of vacancy type (As core) in GaAs, by defect", "Al in place of Ga at the dislocations of GaAs, by dislocation"], "definition": "The defect's energy in the perfect crystal less that at its best place found at the core, each over the same cell without it, so that a positive value means attraction. The defect is defined by the atoms added and removed, and may take any shape. The main value has the Fermi level 58% of the way up each method's own gap, which is about as near to the middle as the clean cores stay neutral in both r²SCAN and HSE06, and on each side the charge that HSE06 makes stable there, among those found. The cores' own bands keep their filling.", "cell": "A periodic cell of 616 atoms, 16.0 Å long along the line, has two straight dislocations of opposite sign, joined by a ribbon of intrinsic stacking fault. Each lies 18 Å from the nearest other, and the cell was strained to cancel its mean stress, except along the line. The two cores are chemically unlike, and can carry opposite charges, which shifts each one's electrostatic potential. One dislocation takes the defect.", "method": "Plane-wave PAW DFT in our DFT code, at 0 K, with no vibrations or spin–orbit coupling. Every run has a cutoff of 330 eV (the middle of its fade, and below the program's default for many elements), with our DFT code's larger frozen core for As, and Gaussian smearing of 0.01 eV. r²SCAN relaxed the structures, at its own lattice. The values in HSE06 and a dielectric-dependent r²SCAN hybrid (8.6% exact exchange, which is 1/ε∞ in r²SCAN) are single points on those. Each supercell's energy follows our DFT code's search for lower electronic states, magnetic ones included. The reference is a perfect supercell of 576 atoms with the same length along the line. Forces are under 0.02 eV/Å, at the k-point (¼, ¼, ¼). Charged cells have Kumagai and Oba's correction, with r²SCAN's static permittivity (a mean of 13.7), and the two cells are aligned by the potential at the atoms farthest from the cores. A charge counts only where our own test finds its carriers bound to the defect, and not spread through the cell or along a core. A carrier that only a hybrid's own relaxation would trap is missed.", "search": "At the core the learned potential PET-MAD made 63 relaxations, from unlike sites and from random leaps. At each charge of the main search another learned potential relaxed 43 starts. DFT relaxed 28 structures: the lowest of those and some sites picked for their strain or bonding, and at other charges its own lowest and some with a bond opened, and some in or beside the form in which the clean core traps a pair of carriers. The perfect crystal was searched likewise, with 3 in DFT.", "known_errors": "This kind of calculation missed its small check against measurements. In Si, r²SCAN binds neutral O 44% and neutral B 90% more strongly than measured, and neutral Au 53% more weakly, though measurements average over sites. A weaker check of sites, mostly against images of nitride alloys, passed with 9 of 10: in eight cases in GaN, AlN and diamond (four from one experiment) r²SCAN puts the solute on the observed side of the core, as its size alone would, and in GaN it picks the dislocation that gathers more Al, but not the one that gathers more Mg. Binding energies in other hosts, and the charge levels, are unchecked. In 15 repeats, a cell with 1.8 times the atoms changed r²SCAN's binding by 0.025 eV (3%) on average, and by up to 0.08 eV (20%) for a charged dopant in GaAs. In 5, a longer line changed it by 0.016 eV (1%) on average. In 29 random cases, two searches from different seeds, one twice as wide and neither with exchanges of atoms, gave main values within 0.05 eV in 25. For a vacancy and an interstitial in SiC they differed by 0.6 and 0.7 eV (19 and 66%). In 6 cases the energy at some charge differed by over 0.1 eV, so the other charges and the levels are less sure. On 67 bindings in 14 semiconductors, r²SCAN in VASP differed by 0.024 eV (2%) on average, and at most by 0.18 eV (43%), for Cu in InP. That leaves out five in which VASP ended in another spin state, and those in which it gave no value. In 58 tests of r²SCAN, PBEsol and RPBE on small cells, these settings gave forces within 0.5% of those at 600 eV with the default cores.", "doubts": ["Some of these results are doubtful; see the notes after them."], "charge": {"at_the_core": 0, "in_the_perfect_crystal": 0}, "binding_energy_eV": {"r²SCAN": 0.06, "HSE06": 0.07, "dielectric-dependent r²SCAN hybrid": 0.07}, "agreement": "All find attraction. They span 0.01 eV, or 15% of their mean size.", "by_charge": {"+2": {"r²SCAN at the core": "4 As at 2.43–2.60 Å, 0.0 μB, but not stable while the clean core is neutral, so the core itself may hold these carriers", "r²SCAN in the perfect crystal": "leaves holes in a band"}, "+1": {"r²SCAN at the core": "4 As at 2.43–2.61 Å, 1.0 μB, but not stable while the clean core is neutral, so the core itself may hold these carriers", "r²SCAN in the perfect crystal": "not calculated"}, "0": {"r²SCAN at the core": "4 As at 2.42–2.62 Å, 0.0 μB", "r²SCAN in the perfect crystal": "4 As at 2.45 Å, 0.0 μB", "binding_eV": {"r²SCAN": 0.06, "HSE06": 0.07}}, "−2": {"r²SCAN at the core": "4 As at 2.46–2.56 Å, 0.0 μB, but not stable while the clean core is neutral, so the core itself may hold these carriers", "r²SCAN in the perfect crystal": "leaves electrons in a band"}}, "charge_levels": {"about": "Transitions between the charges that count, in eV above the perfect crystal's valence edge, so with no shallow, hydrogen-like ones. HSE06 has only the charges that r²SCAN makes stable, or nearly so, in or near its gap, at the core or in the crystal. The core's are given only within the window in which the clean core stays neutral, as judged by the clean array's bands and by opening or forming a bond to trap two carriers, with like trials of one. Here it's narrowed by a deeper trap, which separate runs found by relaxing a guest's charged form without the guest.", "r²SCAN": {"crystal's_gap": 0.96, "in_the_perfect_crystal": "none found", "window": [0.5, 0.77], "at_the_core": "none found", "binding_eV_with_the_Fermi_level_at_the_window's_ends": [0.07, 0.06]}, "HSE06": {"crystal's_gap": 1.36, "in_the_perfect_crystal": "none found", "window": [0.74, 1.06], "at_the_core": "none found", "binding_eV_with_the_Fermi_level_at_the_window's_ends": [0.08, 0.07]}}, "by_place": {"about": "r²SCAN's binding at each unlike place that it relaxed, with the charge 0 there and in the perfect crystal. It leaves out 1 where the defect didn't hold that charge or the other dislocation changed, which may be lower.", "columns": ["x from the core's middle (Å)", "y", "the clean site's volume (% over the crystal's)", "nearest atoms", "binding (eV)"], "rows": [[-0.7, 1.5, 2.6, "4 As at 2.42–2.62 Å", 0.06], [-4.1, 0.9, 7.0, "4 As at 2.46–2.57 Å", 0.02], [-3.1, -2.5, 16.5, "4 As at 2.49–2.61 Å", 0.02], [10.6, 9.0, -0.2, "4 As at 2.45–2.46 Å", 0.0, "between the dislocations"], [3.5, -0.6, -5.8, "4 As at 2.41–2.49 Å", 0.0], [-0.5, 0.7, 2.6, "4 As at 2.40–2.58 Å", -0.16], [-3.1, -2.7, 11.2, "4 As at 2.45–2.58 Å", -0.49]]}, "structures_in_r²SCAN": {"about": "Of the main states. Atoms are given in Å from the guest, with z along the line, and at the core y normal to {111}. The crystal's nearest neighbours are 2.45 Å apart. A Löwdin charge depends on its basis, and suits only a comparison of the two places.", "clean_core": {"period_ang": 8.02, "in_8.02_ang_of_line": {"rings_of_3_4_5_or_7_atoms": {"5": 7, "7": 7}, "atoms_without_their_four_usual_neighbours": {"As bonded to 1 As and 2 Ga": 1, "As bonded to 1 As and 3 Ga": 5, "As bonded to 3 Ga": 1}}, "shortest_and_longest_bonds_ang": {"Ga–As": [2.4, 2.64], "As–As": [2.52, 2.53]}, "least_and_greatest_bond_angle_deg": [88, 135]}, "at_the_core": {"ang_from_the_core's_middle": 1.7, "side": "away from the extra half-plane (stretched)", "clean_site's_Voronoi_volume_percent_over_the_crystal's": 2.6, "clean_site's_neighbours": {"As": 4}, "electron's_potential_energy_at_the_clean_site_over_the_far_atoms'_eV": -0.0, "nearest_atoms": "4 As at 2.42–2.62 Å", "ang_off_its_site": 0.11, "host_atoms_that_moved_over_0.3_bonds": 0, "Lowdin_charge_e": 0.36, "moment_added_to_the_cell_muB": 0.0, "atoms": ["Al 0.00 0.00 0.00", "As 1.34 -0.82 -1.85", "As -0.04 2.53 -0.34", "As 0.80 0.49 2.38", "As -2.17 -1.45 -0.15", "As 1.82 -2.49 0.70", "Ga 3.13 0.82 -2.13", "Ga -1.29 3.30 1.59", "Ga 3.22 1.00 1.96", "Ga -3.39 -0.66 1.84", "Ga -1.19 3.04 -2.39", "Ga -3.38 -0.66 -2.18", "Ga 0.26 -1.18 -3.96", "Ga 0.26 -1.16 4.09", "As -3.41 1.92 1.76", "As 4.33 0.27 -0.08", "As 0.07 2.63 3.49"]}, "in_the_perfect_crystal": {"nearest_atoms": "4 As at 2.45 Å", "ang_off_its_site": 0.0, "host_atoms_that_moved_over_0.3_bonds": 0, "Lowdin_charge_e": 0.36, "moment_added_to_the_cell_muB": 0.0, "relaxation_volume_from_the_cell's_pressure_ang3": 0.3, "atoms": ["Al 0.00 0.00 0.00", "As 0.00 2.45 0.00", "As -2.31 -0.82 0.00", "As 1.16 -0.82 -2.00", "As 1.16 -0.82 2.00", "Ga 1.16 -3.27 -2.01", "Ga -2.32 -3.27 0.00", "Ga 3.47 0.00 -2.01", "Ga -1.16 3.28 -2.00", "Ga -1.16 3.28 2.00", "Ga 0.00 0.00 -4.01", "Ga 1.16 -3.27 2.01", "Ga 0.00 0.00 4.01", "Ga 2.31 3.28 0.00", "Ga -3.47 0.00 -2.00", "Ga -3.47 0.00 2.00", "Ga 3.47 0.00 2.01"]}}, "notes_on_the_results": {"doubts": ["With the guest replaced by Ga again, the dislocation relaxed up to 0.13 eV below the clean cell in r²SCAN. In every method such a fall is taken off the binding of each state whose core has changed in that way, which the main one's hasn't. A state that is only about halfway there is unsure by the whole fall, and a level includes any difference between its two charges' falls."]}, "run_times": ["r²SCAN relaxation of the host alone in the dipole's cell, with a search for lower electronic states, in our DFT code (616 atoms): 56 s on one H200.", "a search of a defect's sites and shapes, with the learned potential PET-MAD, 2 runs (576 to 616 atoms): 199 to 297 s each on 16 vCPUs (AMD EPYC, AMD EPYC 9755).", "r²SCAN relaxation of the defect in the dipole's cell, with a search for lower electronic states, in our DFT code, 28 runs (616 atoms): 53 to 153 s each on one H100.", "relaxations with a learned potential, and not DFT, 7 runs (576 to 616 atoms): 3 to 10 s each on one shared H100.", "r²SCAN relaxation of the host after the guest has left, in the dipole's cell, with a search for lower electronic states, in our DFT code, 6 runs (616 atoms): 55 to 74 s each on one H100.", "HSE06 single point of the defect in the dipole's cell, with a search for lower electronic states, in our DFT code, 5 runs (616 atoms): 120 to 136 s each on one H100.", "HSE06 single point of the host alone in the dipole's cell, with a search for lower electronic states, in our DFT code (616 atoms): 108 s on one H200.", "HSE06 single point of the host after the guest has left, in the dipole's cell, with a search for lower electronic states, in our DFT code (616 atoms): 114 s on one H100.", "r²SCAN relaxation of carriers that the clean core traps, in the dipole's cell, with a search for lower electronic states, in our DFT code, 2 runs (616 atoms): 76 to 83 s each on one H200.", "HSE06 single point of carriers that the clean core traps, in the dipole's cell, with a search for lower electronic states, in our DFT code (616 atoms): 102 s on one H200.", "r²SCAN relaxation of carriers that the clean core traps, in the dipole's cell, with a search for lower electronic states, in our DFT code, 6 runs (616 atoms): 65 to 167 s each on one H100.", "HSE06 single point of carriers that the clean core traps, in the dipole's cell, with a search for lower electronic states, in our DFT code, 2 runs (616 atoms): 119 to 142 s each on one H100.", "dielectric-dependent r²SCAN hybrid single point of the defect in the dipole's cell, with a search for lower electronic states, in our DFT code (616 atoms): 154 s on one H100.", "dielectric-dependent r²SCAN hybrid single point of the host alone in the dipole's cell, with a search for lower electronic states, in our DFT code (616 atoms): 134 s on one H200.", "r²SCAN relaxation of the host alone in the perfect supercell, with a search for lower electronic states, in our DFT code (576 atoms): 41 s on one H100.", "r²SCAN relaxation of the defect in the perfect supercell, with a search for lower electronic states, in our DFT code, 3 runs (576 atoms): 44 to 63 s each on one H100.", "HSE06 single point of the defect in the perfect supercell, with a search for lower electronic states, in our DFT code (576 atoms): 97 s on one H100.", "HSE06 single point of the host alone in the perfect supercell, with a search for lower electronic states, in our DFT code (576 atoms): 87 s on one H200.", "dielectric-dependent r²SCAN hybrid single point of the defect in the perfect supercell, with a search for lower electronic states, in our DFT code (576 atoms): 128 s on one H100.", "dielectric-dependent r²SCAN hybrid single point of the host alone in the perfect supercell, with a search for lower electronic states, in our DFT code (576 atoms): 114 s on one H200."]}